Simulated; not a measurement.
{"material": "amorphous In₆₂Zn₂₅Si₁₃ oxide", "nominal_atomic_percent": {"In": 25.41, "O": 59.02, "Si": 5.33, "Zn": 10.25}, "how_its_cells_were_made": "The learned potential PET-MAD-S 1.6 cooled 6 melts of about 101 atoms (starting temperature 3000 to 3600 K) at 66 to 220 K/ps, with its pressure corrected to DFT's, to 45% of their starting temperature, and then to 300 K in a few ps. VASP, in r²SCAN+rVV10 without spin, then relaxed each glass's atoms and volume at 0 K. Springs kept the hot anions from pairing. So fast a quench leaves more disorder than a real glass has, and the composition may really crystallise or unmix.", "cell": "Number 1 of 6. One cell's values scatter about the glass's.", "atoms_in_the_cell": {"In": 26, "O": 59, "Si": 5, "Zn": 10}, "structure": {"method": "A learned potential's quench, last relaxed in r²SCAN+rVV10 by our DFT code.", "cubic_cell_side_angstrom": 10.87, "positions_angstrom": {"In": [[4.07, 0.17, 2.54], [7.52, 7.64, 0.85], [0.04, 2.93, 10.13], [10.16, 8.74, 2.69], [8.53, 10.72, 10.19], [8.26, 2.02, 7.54], [5.47, 10.44, 10.22], [6.27, 2.43, 1.11], [1.27, 0.98, 5.06], [0.16, 7.86, 6.17], [9.26, 2.99, 2.11], [7.85, 4.91, 9.74], [2.57, 5.15, 5.35], [1.55, 6.01, 1.84], [6.52, 1.38, 4.38], [8.47, 7.93, 8.41], [2.5, 8.67, 4.39], [3.52, 3.43, 3.01], [0.04, 6.33, 10.05], [9.91, 5.07, 7.06], [6.63, 8.48, 4.17], [5.91, 10.38, 7.09], [0.64, 9.32, 10.86], [0.15, 10.78, 7.92], [6.87, 4.72, 6.36], [2.66, 8.78, 8.45]], "O": [[7.09, 8.99, 9.8], [4.64, 3.92, 0.97], [4.21, 5.12, 3.97], [10.56, 6.91, 8.02], [6.03, 10.41, 3.37], [8.72, 9.43, 1.24], [9.9, 4.38, 9.08], [4.27, 10.22, 8.45], [8.57, 9.7, 4.16], [1.56, 1.35, 7.09], [8.72, 7.16, 2.91], [0.39, 8.91, 4.39], [5.12, 2.02, 2.86], [4.98, 5.46, 6.8], [2.67, 10.72, 4.02], [7.91, 6.0, 7.76], [1.97, 2.6, 9.48], [2.68, 1.87, 1.81], [4.1, 9.86, 0.81], [2.57, 5.05, 7.61], [0.13, 7.43, 1.14], [9.96, 9.44, 9.38], [7.69, 0.46, 6.0], [2.7, 7.63, 2.59], [4.06, 2.4, 7.62], [10.3, 1.79, 0.82], [7.84, 1.72, 2.85], [4.44, 4.85, 9.44], [9.82, 6.32, 5.26], [3.15, 2.75, 5.14], [10.22, 0.42, 5.88], [9.37, 4.6, 3.4], [0.79, 4.75, 0.33], [6.98, 3.53, 8.4], [6.29, 5.92, 0.02], [6.57, 8.57, 6.4], [0.16, 2.03, 3.61], [4.55, 8.07, 4.66], [6.99, 0.53, 0.53], [3.68, 6.25, 0.75], [7.25, 5.95, 4.66], [9.22, 9.14, 6.75], [5.83, 2.96, 5.65], [7.91, 3.59, 0.57], [4.82, 0.68, 5.73], [6.83, 0.69, 8.57], [0.68, 10.14, 1.82], [1.64, 4.61, 3.36], [8.68, 3.54, 6.21], [8.81, 6.76, 10.3], [1.9, 7.79, 10.11], [4.07, 7.27, 8.22], [1.68, 10.54, 9.47], [9.68, 1.32, 8.91], [6.05, 7.72, 2.29], [0.72, 4.13, 6.12], [1.43, 9.4, 6.93], [4.79, 1.64, 10.43], [2.09, 7.09, 5.71]], "Si": [[8.97, 10.3, 5.62], [4.8, 5.31, 0.11], [8.75, 6.0, 4.04], [3.98, 5.64, 8.09], [4.41, 2.23, 6.05]], "Zn": [[3.33, 8.15, 0.78], [4.99, 7.42, 6.4], [2.91, 0.94, 8.58], [4.54, 6.74, 3.05], [0.06, 3.81, 4.35], [5.55, 2.44, 8.89], [1.86, 3.24, 7.55], [0.88, 1.14, 2.01], [3.17, 2.61, 0.08], [7.68, 10.67, 2.28]]}}, "density": {"method": "The volume that VASP's r²SCAN+rVV10 gave after the learned potential's quench.", "known_error": "It was 4% from the measured density (root mean square) in 45 oxide glasses and dense films.", "g_per_cm3": 6.11}, "thermal_conductivity": {"method": "Calculated by the harmonic theory of Allen and Feldman, in r²SCAN+rVV10 without spin, by our plane-wave PAW DFT code. That relaxed the cell's atoms again at its volume, to 0.003 eV/Å, and found its force constants by perturbation theory, at 500 eV and Γ. They were interpolated to 4×4×4 wavevectors, with the long-ranged forces of the Born charges. A mode's diffusivity sums its couplings to the others by the heat flux, and we gave that sum's delta function a Gaussian's standard deviation of 1 meV, which is four spacings of the lower half of the modes. The modes have Bose–Einstein statistics, and the structure is frozen at every temperature. Anharmonicity, the long free paths of sound waves, any electrons' heat and a film's interfaces are left out.", "known_error": "It usually reads low, and it failed its check on films. For about 55 bulk oxide glasses at room temperature, it gave a median 0.8 of the measured value, and 0.65 to 1.1 for eight in ten. About a quarter of those were measured as diffusivities, which we multiplied by our own heat capacities. For 19 oxide and nitride films the median was 0.8 too, but that range was 0.5 to 1.6, and it predicted the changes between one laboratory's films no better than assuming none. In–Zn and In–Ga–Zn oxides read 0.45 to 0.75, and no oxide of Hf or Zr could be checked. Other temperatures are nearly unchecked, and the cold values can be much lower still, as Si₃N₄'s was at 100 K.", "at_300_k_w_per_m_k": 0.725, "along_x_y_and_z_at_300_k_w_per_m_k": [0.686, 0.721, 0.77], "by_temperature_w_per_m_k": {"100 K": 0.414, "150 K": 0.542, "200 K": 0.628, "250 K": 0.686, "300 K": 0.725, "400 K": 0.773, "500 K": 0.798, "600 K": 0.814}}, "dielectric_response": {"method": "Perturbation theory in r²SCAN+rVV10 by our DFT code, on a shifted 2×2×2 mesh, with the ions' part from the harmonic modes at Γ. One soft mode can dominate that part in a cell.", "known_error": "These weren't themselves checked against measurements. In 356 oxide cells both constants were a median 2% above those of a method in VASP, whose static constant erred by about 25% against measured oxides. That one was 1.6 to 1.8 times too high for five of nine films with much La or Zr, and only 0.4 to 0.6 of the four highest measured constants, those of Nb₂O₅, SrTa₂O₆, LaLuO₃ and a bismuth borate.", "electronic_dielectric_constant": 4.11, "static_dielectric_constant": 14.0, "mean_born_charges_e": {"In": 3.23, "O": -2.06, "Si": 3.31, "Zn": 2.12}}, "notes_on_the_results": {"remarks": ["1 of the 6 melts showed Bragg peaks at first, and ended amorphous only when cooled again, faster."]}, "run_times": ["r²SCAN+rVV10 relaxation, perturbation theory with a field and Allen–Feldman sums in our DFT code (100 atoms): 725 s on 16 vCPUs (AMD EPYC)."]}